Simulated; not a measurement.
{"formula": "Pd3Au2Zn", "space_group": "Cmmm", "property": "electric field gradients and quadrupole couplings", "method": {"name": "r²SCAN", "program": "our DFT code", "known_error": "These runs use's own PAW data, which differ from the ground state's."}, "notes": ["The gradients are for atoms at rest. Vzz is the tensor's principal value of largest size. A coupling is the size of eQVzz/h, for the isotope's tabulated quadrupole moment Q (Stone, IAEA, INDC(NDS)-0833, 2021). A site's number counts its element's sites in the structure's order.", "Spin–orbit coupling is left out, which can move the gradients at and beside Au. In our tests it moved some heavy elements' by next to nothing, and Bi's in Bi₂Se₃ by over half."], "caution": "Some of these results are doubtful; see the notes after them.", "values": {"sites": {"Pd1": {"Vzz_1e21_V_per_m2": -4.07, "asymmetry": 0.55, "isotope": "105Pd", "quadrupole_coupling_size_MHz": 65.0, "highest_NQR_line_MHz": 18.5}, "Pd2": {"Vzz_1e21_V_per_m2": 3.11, "asymmetry": 0.43, "isotope": "105Pd", "quadrupole_coupling_size_MHz": 49.6, "highest_NQR_line_MHz": 14.4}, "Au": {"Vzz_1e21_V_per_m2": -2.3, "asymmetry": 0.85, "Vzz_axis": "along a", "isotope": "197Au", "quadrupole_coupling_size_MHz": 30.4, "highest_NQR_line_MHz": 16.9}, "Zn": {"Vzz_1e21_V_per_m2": 2.53, "asymmetry": 0.33, "isotope": "67Zn", "quadrupole_coupling_size_MHz": 7.46, "highest_NQR_line_MHz": 2.19}}}, "structure": {"cell": {"a": 4.504, "b": 13.368, "c": 3.1}, "sites": [["Pd", "2a", 0, 0, 0], ["Pd", "4i", 0, 0.3483, 0], ["Au", "4j", 0, 0.1723, 0.5], ["Zn", "2c", 0.5, 0, 0.5]], "relaxed_in": "r²SCAN", "starting_structure": "a calculated one from the Alexandria database"}, "ground_state": {"method": "r²SCAN", "program": "our DFT code", "energy_above_hull_meV_per_atom": 10, "magnetic_order": "none"}, "notes_on_the_results": {"notes": ["By Löwdin's projections in our DFT code, Au's d orbitals hold 9.76 electrons, and dxy + dx²−y² − (dxz + dyz)/2 − dz² is +0.01, with z along the axis of Vzz. These counts move charge from anions to cations, so they compare only between sites with like neighbours, and to about 0.03 electron. A positive imbalance makes Vzz more positive, but uneven p orbitals, which aren't counted, often outweigh it.", "The gradient at Pd1 and Pd2 is what is left of large parts that cancel. In our repeats of gradients over 0.3 × 10²¹ V/m² that passed our other checks, our DFT code's and VASP's sizes differed by over a quarter at 3 of 36 sites of Pd.", "The gradient at Au is less sure than the known error says. Those of linear gold(I) were 11 to 38% too small, and those of square-planar gold(III) up to 1.9 mm/s off, most of all where the measured one is near zero.", "At Pd1, Pd2 and Zn, a coarser mesh of k-points may change the gradient by up to a quarter, or by 0.04 × 10²¹ V/m² where it is small.", "Where the asymmetry is near 1, Vzz's sign and axis say little."]}, "run_times": {"this_property": ["Our DFT code, r²SCAN single point with electric field gradients (6 atoms, 4,104 k-points): 56 s on 4 vCPUs (Intel Xeon).", "Our DFT code, r²SCAN single point with electric field gradients on a coarser k-mesh as a check (6 atoms, 1,950 k-points): 45 s on 4 vCPUs (Intel Xeon).", "Our DFT code, r²SCAN single point (6 atoms, 936 k-points): 32 s on 4 vCPUs (AMD EPYC).", "Together these used 8.9 vCPU-minutes."]}}